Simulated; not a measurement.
{"formula": "ScHf2NbN4", "space_group": "P2/m", "property": "relaxed structure and formation energy", "method": {"name": "r²SCAN", "program": "dft", "known_error": "On compounds other than oxides and halides in our tests, it missed measured formation enthalpies by 0.06 eV per atom and volumes by 1.6% on average. Its competing phases and elements may have used any of our builds. Put on one zero, their energies agreed within 0.13 meV per atom in nine of ten, but about one magnetic run in fifty ended in another state."}, "notes": ["A learned potential took the relaxation's first steps, and DFT finished it. No distortion of lower symmetry was looked for, except any that an order of spins or orbitals brings, so the crystal may be unstable against one.", "The values with spin–orbit coupling rest on a further run, with no atom moved. All the others leave it out.", "The hull is built from a list of measured and predicted phases of these elements, in the same method. Most of those were relaxed by a learned potential and then loosely by DFT, which in a few left the potential's cell as it was.", "In our tests the cohesive energies of 22 transition metals missed by 0.4 eV per atom on average, and a compound carries its elements' errors in proportion.", "The states at the Fermi level are averaged over about 0.1 eV.", "A label such as Hf1 counts that element's sites, in the structure's order.", "Our list of phases has no other structure of this formula, so none was compared."], "values": {"formation_energy_eV_per_atom": -1.822, "energy_above_hull_meV_per_atom": 74, "cohesive_energy_eV_per_atom": 7.11, "band_gap_eV": 0.0, "states_at_fermi_level_per_eV_per_atom": 0.32, "unenhanced_sommerfeld_coefficient_mJ_per_K2_per_mol_of_atoms": 0.75, "density_g_per_cm3": 10.12, "volume_Å3_per_atom": 11.3, "magnetic_order": "none", "formation_energy_with_spin_orbit_eV_per_atom": -1.82, "band_gap_with_spin_orbit_eV": 0.0, "states_at_fermi_level_with_spin_orbit_per_eV_per_atom": 0.31, "dimensions_of_bonding": 3, "is_polar": false, "nearest_neighbours_Å": {"Hf–N": 2.21, "Sc–N": 2.24, "Nb–N": 2.27}, "neighbours": {"Sc": "6 N (2 at 2.24 and 4 at 2.25 Å), 6 Hf (4 at 3.16 and 2 at 3.17 Å), 2 Sc at 3.17 Å and 4 Nb at 3.18 Å [ScN₆ octahedron]", "Hf1": "6 N (2 at 2.21 and 4 at 2.22 Å), 4 Sc at 3.16 Å, 6 Hf (2 at 3.17 and 4 at 3.18 Å) and 2 Nb at 3.17 Å [HfN₆ octahedron]", "Hf2": "6 N at 2.24 Å, 4 Nb at 3.16 Å, 6 Hf (2 at 3.17 and 4 at 3.18 Å) and 2 Sc at 3.17 Å [HfN₆ octahedron]", "Nb": "6 N at 2.27 Å, 6 Hf (4 at 3.16 and 2 at 3.17 Å), 2 Nb at 3.17 Å and 4 Sc at 3.18 Å [NbN₆ octahedron]", "N1": "3 Hf (2 at 2.22 and 1 at 2.24 Å), 1 Sc at 2.24 Å and 2 Nb at 2.27 Å", "N2": "3 Hf (1 at 2.21 and 2 at 2.24 Å), 2 Sc at 2.25 Å and 1 Nb at 2.27 Å"}, "lowest_mixture_of_other_formulas": [{"formula": "HfN", "space_group": "P6_3/mmc", "share_of_atoms": 0.5, "formation_energy_eV_per_atom": -1.918, "structure_is_from": "OQMD"}, {"formula": "ScNbN2", "space_group": "P6_3/mmc", "share_of_atoms": 0.5, "formation_energy_eV_per_atom": -1.874, "structure_is_by_analogy": true}], "energy_above_that_mixture_meV_per_atom": 74}, "structure": {"cell": {"a": 5.47, "b": 3.173, "c": 5.522, "beta": 109.45}, "sites": [["Sc", "1a", 0, 0, 0], ["Hf", "1e", 0.5, 0.5, 0], ["Hf", "1g", 0.5, 0, 0.5], ["Nb", "1f", 0, 0.5, 0.5], ["N", "2m", 0.2557, 0, 0.7558], ["N", "2n", 0.2551, 0.5, 0.2482]], "relaxed_in": "r²SCAN", "before_relaxation": {"source": "a calculated one from the Alexandria database", "space_group": "P2/m", "cell": {"a": 5.501, "b": 3.184, "c": 5.544, "beta": 109.44}, "sites": [["Sc", "1a", 0, 0, 0], ["Hf", "1e", 0.5, 0.5, 0], ["Hf", "1g", 0.5, 0, 0.5], ["Nb", "1f", 0, 0.5, 0.5], ["N", "2m", 0.257, 0, 0.7561], ["N", "2n", 0.2566, 0.5, 0.2485]]}}, "notes_on_the_results": {"notes": ["Through its 6 N, Sc shares edges with 2 Sc, 6 Hf and 4 Nb, and corners with 6 Hf. Through its 6 N, Hf1 shares edges with 4 Sc, 6 Hf and 2 Nb, and corners with 6 Nb. Through its 6 N, Hf2 shares edges with 2 Sc, 6 Hf and 4 Nb, and corners with 6 Sc. Through its 6 N, Nb shares edges with 4 Sc, 6 Hf and 2 Nb, and corners with 6 Hf.", "The formation energy is relative to hcp Sc (ferromagnetic in r²SCAN, unlike the real metal; the moments lower that metal by about 40 meV per Sc atom), hcp Hf, bcc Nb and N₂ molecules.", "The HfN in the mixture lies 39 meV per atom below a measured form, which is in space group Fm-3m (COD 1539063).", "No lower state came from starting with parallel or opposed spins."]}, "run_times": {"relaxation_and_ground_state": ["The learned potential PET-MAD, first guess at the structure, which DFT may not use (8 atoms): 12 s on 4 vCPUs (Intel Xeon).", "r²SCAN single point, 7 runs (8 atoms): from 8 s (96 k-points, spin-polarised) to 21 s (336 k-points, spin-polarised, light settings) on 4 vCPUs (AMD EPYC), summing to 1.8 min.", "r²SCAN single point, 6 runs: from 11 s (8 atoms, 960 k-points) to 20 s (16 atoms, 168 k-points, spin-polarised, light settings) on 16 vCPUs (AMD EPYC), summing to 89 s.", "r²SCAN relaxation, 2 runs (8 atoms): 12 s (420 k-points, 5 steps) and 14 s (960 k-points, 4 steps) on 16 vCPUs (AMD EPYC).", "r²SCAN single point with band energies (8 atoms, 480 k-points, bands at 694 k-points): 12 s on 16 vCPUs (AMD EPYC).", "r²SCAN single point with density of states (8 atoms, 250 k-points, 2,000-point k-mesh for the density of states): 11 s on 16 vCPUs (AMD EPYC).", "r²SCAN+SOC single point with density of states (8 atoms, 250 k-points, 2,000-point k-mesh for the density of states): 37 s on 16 vCPUs (AMD EPYC).", "Together these used 55 vCPU-minutes."]}}